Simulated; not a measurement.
{"formula": "Zr2Cu2Zn15", "space_group": "R-3m", "property": "Bader charges", "method": {"name": "r²SCAN, with Bader's analysis of the density", "program": "our DFT code", "known_error": "In our tests on over 100 crystals, our DFT code's and VASP's mean charges of an element differed by 0.01 e in the median, and by about 0.3 e at most, in perchlorates, where our DFT code's match a calculation with all the electrons."}, "notes": ["Sites are numbered by element in the order of the structure's list, and are given only where an element's atoms differ by 0.05 e or more.", "A Bader charge is not an oxidation state: in a salt it's usually smaller, and in an alloy it also counts how the atoms share the space.", "Our own script averages the atoms' charges, and gives any maximum of the density on a bond between two like atoms of a non-metal or metalloid to those atoms.", "Electrons between the atoms, as in an electride, count as an atom's unless the density has a maximum there."], "structure": {"cell": {"a": 8.632, "c": 12.73}, "sites": [["Zr", "6c", 0, 0, 0.3341], ["Cu", "6c", 0, 0, 0.1015], ["Zn", "9d", 0.5, 0, 0.5], ["Zn", "18f", 0.2947, 0, 0], ["Zn", "18h", 0.1627, 0.8373, 0.4837]], "relaxed_in": "r²SCAN", "starting_structure": "a calculated one from the Alexandria database"}, "values": {"mean_charges_e": {"Zr": 1.48, "Cu": -0.26, "Zn": -0.16}, "charges_of_unlike_sites_e": {"Zn1": -0.1, "Zn2": -0.16, "Zn3": -0.19}, "mean_basin_volumes_Å3": {"Zr": 16.5, "Cu": 14.2, "Zn": 14.2}}, "ground_state": {"method": "r²SCAN", "program": "our DFT code", "energy_above_hull_meV_per_atom": 21, "magnetic_order": "none"}, "run_times": {"this_property": ["Our DFT code, r²SCAN single point with Bader charges (19 atoms, 400 k-points): 24 s on 16 vCPUs (AMD EPYC)."]}}